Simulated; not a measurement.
{"series": "Crystals in Pnma with 4 Ni, 4 P and 4 X in the primitive cell: Hall coefficients", "what_changes": "the element X, and at times its site or the structure's type", "about": "These values are gathered from the members' own records, and the series may have further members that aren't given here. A pair of members is compared in the methods that have both. The methods disagree on it if two put it in opposite orders, each by more than any stated margin, and it's otherwise too close to tell if one is within that margin. Signs are counted likewise. A percentage is null where the mean size is within the margin. Agreement between methods doesn't show that they're right.", "quantities": [{"quantity": "the mean weak-field Hall coefficient at 295 K, for equal mean free paths, in 1e-10 m³/C", "methods_and_checks": ["Plane-wave PAW DFT, on perfect crystals at zero pressure, some of which may really be disordered, or stable only at another pressure or temperature. The main method is r²SCAN. Every method takes the main one's 0 K lattice. The transport is semiclassical, and the scattering isn't calculated: all states are assumed to have equal paths. The mean is a third of the Hall tensor's trace, and is negative for electrons. Our Hall coefficients missed their lab check, which was fixed beforehand for equal paths. In 15 nonmagnetic compounds at room temperature, two of them silicides and none an aluminide, the main method's differed from the measured ones by a median 59%, with one sign wrong, and 5 of 14 elements' signs were wrong too. For equal times the compounds' differed by 57%, with no sign wrong. With the phonons' own scattering they differed by 39%, with no sign wrong, in the 14 that gave a value. Most of the measurements are of films or were read off figures, and three doubtful ones were left out. Other studies of three of our worst misses, which we looked for only afterwards, differ from those used by up to tenfold and lie nearer to ours, so these figures may overstate our errors up to twofold."], "members": [{"member": "ScNiP (Pnma)", "note": "In r²SCAN, PBEsol, LAK and HSE06 its Fermi surface is small, so a slight shift of its bands or slight doping could change these values greatly. In HSE06 the program found a gap on its coarse mesh, and warned that it may be false. The mean Hall coefficient's sign depends on the scattering: r²SCAN's for equal paths is the opposite of that for equal times, and so may be wrong. In r²SCAN its bands' parts of the mean Hall coefficient for equal paths nearly cancel, so unequal scattering could change even its sign. In r²SCAN its ρλ differs 2.7-fold between directions, so a polycrystal's Hall coefficient can lie far from this mean.", "r²SCAN": -43.1, "PBEsol": -39.1, "LAK": -48.0, "HSE06": -8.89}, {"member": "NbNiP (Pnma)", "note": "The mean Hall coefficient's sign depends on the scattering: r²SCAN's for equal paths is the opposite of that for equal times, and so may be wrong. In r²SCAN its bands' parts of the mean Hall coefficient for equal paths nearly cancel, so unequal scattering could change even its sign.", "r²SCAN": 2.2, "PBEsol": 1.42, "LAK": 4.2, "HSE06": 4.67, "r²SCAN with spin–orbit coupling": 2.02}, {"member": "HfNiP (Pnma)", "note": "In HSE06 the program warned of a possible lower state, with a gap or unpaired spins, though true metals can get that warning too. None was searched for. For a field along at least one axis, the Hall coefficient's sign depends on the scattering. In r²SCAN its bands' parts of the mean Hall coefficient for equal paths nearly cancel, so unequal scattering could change even its sign.", "r²SCAN": 1.78, "PBEsol": 1.23, "LAK": 2.1, "HSE06": 3.02, "r²SCAN with spin–orbit coupling": 1.85}, {"member": "TaNiP (Pnma)", "note": "In r²SCAN its bands' parts of the mean Hall coefficient for equal paths nearly cancel, so unequal scattering could change even its sign.", "r²SCAN": 13.1, "PBEsol": 9.58, "LAK": 15.4, "HSE06": 17.0, "r²SCAN with spin–orbit coupling": 20.2}], "agreement": {"margin": 0.05, "all methods": {"on_each_member's_sign": {"agree": 4, "disagree": 0}, "on_each_pair's_order": {"agree": 6, "disagree": 0}}, "PBEsol against r²SCAN": {"on_each_member's_sign": {"agree": 4, "disagree": 0}, "on_each_pair's_order": {"agree": 6, "disagree": 0}, "mean_difference": -0.212, "mean_absolute_difference_as_percent_of_the_mean_size": 14.7, "mean_absolute_difference_in_changes_between_members_as_percent_of_their_mean_size": 13.5}, "LAK against r²SCAN": {"on_each_member's_sign": {"agree": 4, "disagree": 0}, "on_each_pair's_order": {"agree": 6, "disagree": 0}, "mean_difference": -0.07, "mean_absolute_difference_as_percent_of_the_mean_size": 15.8, "mean_absolute_difference_in_changes_between_members_as_percent_of_their_mean_size": 13.8}, "HSE06 against r²SCAN": {"on_each_member's_sign": {"agree": 4, "disagree": 0}, "on_each_pair's_order": {"agree": 6, "disagree": 0}, "mean_difference": 10.5, "mean_absolute_difference_as_percent_of_the_mean_size": 69.5, "mean_absolute_difference_in_changes_between_members_as_percent_of_their_mean_size": 59.4}, "r²SCAN with spin–orbit coupling against r²SCAN": {"on_each_member's_sign": {"agree": 3, "disagree": 0}, "on_each_pair's_order": {"agree": 3, "disagree": 0}, "mean_difference": 2.33, "mean_absolute_difference_as_percent_of_the_mean_size": 43.0, "mean_absolute_difference_in_changes_between_members_as_percent_of_their_mean_size": 64.3}}}, {"quantity": "the mean weak-field Hall coefficient at 295 K, for equal relaxation times, in 1e-10 m³/C", "methods_and_checks": ["Plane-wave PAW DFT, on perfect crystals at zero pressure, some of which may really be disordered, or stable only at another pressure or temperature. The main method is r²SCAN. Every method takes the main one's 0 K lattice. The transport is semiclassical, and the scattering isn't calculated: all states are assumed to have equal times. The mean is a third of the Hall tensor's trace, and is negative for electrons. Our Hall coefficients missed their lab check, which was fixed beforehand for equal paths. In 15 nonmagnetic compounds at room temperature, two of them silicides and none an aluminide, the main method's differed from the measured ones by a median 59%, with one sign wrong, and 5 of 14 elements' signs were wrong too. For equal times the compounds' differed by 57%, with no sign wrong. With the phonons' own scattering they differed by 39%, with no sign wrong, in the 14 that gave a value. Most of the measurements are of films or were read off figures, and three doubtful ones were left out. Other studies of three of our worst misses, which we looked for only afterwards, differ from those used by up to tenfold and lie nearer to ours, so these figures may overstate our errors up to twofold."], "members": [{"member": "ScNiP (Pnma)", "note": "In r²SCAN, PBEsol, LAK and HSE06 its Fermi surface is small, so a slight shift of its bands or slight doping could change these values greatly. In HSE06 the program found a gap on its coarse mesh, and warned that it may be false. The mean Hall coefficient's sign depends on the scattering: r²SCAN's for equal paths is the opposite of that for equal times, and so may be wrong. In r²SCAN its bands' parts of the mean Hall coefficient for equal paths nearly cancel, so unequal scattering could change even its sign. In r²SCAN its ρλ differs 2.7-fold between directions, so a polycrystal's Hall coefficient can lie far from this mean.", "r²SCAN": 79.5, "PBEsol": 37.3, "LAK": 60.7, "HSE06": 273.0}, {"member": "NbNiP (Pnma)", "note": "The mean Hall coefficient's sign depends on the scattering: r²SCAN's for equal paths is the opposite of that for equal times, and so may be wrong. In r²SCAN its bands' parts of the mean Hall coefficient for equal paths nearly cancel, so unequal scattering could change even its sign.", "r²SCAN": -6.14, "PBEsol": -3.84, "LAK": -5.29, "HSE06": -7.38, "r²SCAN with spin–orbit coupling": -7.04}, {"member": "HfNiP (Pnma)", "note": "In HSE06 the program warned of a possible lower state, with a gap or unpaired spins, though true metals can get that warning too. None was searched for. For a field along at least one axis, the Hall coefficient's sign depends on the scattering. In r²SCAN its bands' parts of the mean Hall coefficient for equal paths nearly cancel, so unequal scattering could change even its sign.", "r²SCAN": 2.61, "PBEsol": 1.76, "LAK": 2.92, "HSE06": 4.57, "r²SCAN with spin–orbit coupling": 2.47}, {"member": "TaNiP (Pnma)", "note": "In r²SCAN its bands' parts of the mean Hall coefficient for equal paths nearly cancel, so unequal scattering could change even its sign.", "r²SCAN": 6.05, "PBEsol": 4.88, "LAK": 7.97, "HSE06": 7.09, "r²SCAN with spin–orbit coupling": -12.7}], "agreement": {"margin": 0.05, "all methods": {"on_each_member's_sign": {"agree": 3, "disagree": 1}, "on_each_pair's_order": {"agree": 4, "disagree": 2}}, "PBEsol against r²SCAN": {"on_each_member's_sign": {"agree": 4, "disagree": 0}, "on_each_pair's_order": {"agree": 6, "disagree": 0}, "mean_difference": -10.5, "mean_absolute_difference_as_percent_of_the_mean_size": 49.3, "mean_absolute_difference_in_changes_between_members_as_percent_of_their_mean_size": 51.4}, "LAK against r²SCAN": {"on_each_member's_sign": {"agree": 4, "disagree": 0}, "on_each_pair's_order": {"agree": 6, "disagree": 0}, "mean_difference": -3.93, "mean_absolute_difference_as_percent_of_the_mean_size": 23.2, "mean_absolute_difference_in_changes_between_members_as_percent_of_their_mean_size": 24.1}, "HSE06 against r²SCAN": {"on_each_member's_sign": {"agree": 4, "disagree": 0}, "on_each_pair's_order": {"agree": 6, "disagree": 0}, "mean_difference": 48.8, "mean_absolute_difference_as_percent_of_the_mean_size": 209.7, "mean_absolute_difference_in_changes_between_members_as_percent_of_their_mean_size": 224.7}, "r²SCAN with spin–orbit coupling against r²SCAN": {"on_each_member's_sign": {"agree": 2, "disagree": 1}, "on_each_pair's_order": {"agree": 1, "disagree": 2}, "mean_difference": -6.6, "mean_absolute_difference_as_percent_of_the_mean_size": 133.7, "mean_absolute_difference_in_changes_between_members_as_percent_of_their_mean_size": 152.7}}}, {"quantity": "the transverse magnetoresistance at 295 K, in 10 T and for a path of 10 nm, in %", "methods_and_checks": ["Plane-wave PAW DFT, on perfect crystals at zero pressure, some of which may really be disordered, or stable only at another pressure or temperature. The main method is r²SCAN. Every method takes the main one's 0 K lattice. The transport is semiclassical, and the scattering isn't calculated: all states are assumed to have equal paths. It's a mean over three axes at right angles, and has no lab check."], "members": [{"member": "ScNiP (Pnma)", "note": "In r²SCAN, PBEsol, LAK and HSE06 its Fermi surface is small, so a slight shift of its bands or slight doping could change these values greatly. In HSE06 the program found a gap on its coarse mesh, and warned that it may be false.", "r²SCAN": 7.2, "PBEsol": 5.6, "LAK": 7.7, "HSE06": 13.0}, {"member": "NbNiP (Pnma)", "r²SCAN": 6.9, "PBEsol": 6.5, "LAK": 6.9, "HSE06": 7.8, "r²SCAN with spin–orbit coupling": 7.3}, {"member": "HfNiP (Pnma)", "note": "In HSE06 the program warned of a possible lower state, with a gap or unpaired spins, though true metals can get that warning too. None was searched for.", "r²SCAN": 2.3, "PBEsol": 2.4, "LAK": 2.2, "HSE06": 2.4, "r²SCAN with spin–orbit coupling": 2.9}, {"member": "TaNiP (Pnma)", "r²SCAN": 7.1, "PBEsol": 6.7, "LAK": 6.9, "HSE06": 7.8, "r²SCAN with spin–orbit coupling": 6.5}], "agreement": {"margin": 0.01, "all methods": {"on_each_member's_sign": {"agree": 4, "disagree": 0}, "on_each_pair's_order": {"agree": 3, "disagree": 3}}, "PBEsol against r²SCAN": {"on_each_member's_sign": {"agree": 4, "disagree": 0}, "on_each_pair's_order": {"agree": 4, "disagree": 2}, "mean_difference": -0.575, "mean_absolute_difference_as_percent_of_the_mean_size": 10.6, "mean_absolute_difference_in_changes_between_members_as_percent_of_their_mean_size": 34.2}, "LAK against r²SCAN": {"on_each_member's_sign": {"agree": 4, "disagree": 0}, "on_each_pair's_order": {"agree": 5, "disagree": 0, "too_close_to_tell": 1}, "mean_difference": 0.05, "mean_absolute_difference_as_percent_of_the_mean_size": 3.4, "mean_absolute_difference_in_changes_between_members_as_percent_of_their_mean_size": 14.8}, "HSE06 against r²SCAN": {"on_each_member's_sign": {"agree": 4, "disagree": 0}, "on_each_pair's_order": {"agree": 5, "disagree": 0, "too_close_to_tell": 1}, "mean_difference": 1.88, "mean_absolute_difference_as_percent_of_the_mean_size": 31.9, "mean_absolute_difference_in_changes_between_members_as_percent_of_their_mean_size": 116.1}, "r²SCAN with spin–orbit coupling against r²SCAN": {"on_each_member's_sign": {"agree": 3, "disagree": 0}, "on_each_pair's_order": {"agree": 2, "disagree": 1}, "mean_difference": 0.133, "mean_absolute_difference_as_percent_of_the_mean_size": 9.8, "mean_absolute_difference_in_changes_between_members_as_percent_of_their_mean_size": 25.0}}}]}